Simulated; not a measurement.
{"formula": "TmCrCl6", "space_group": "C2", "property": "band gap", "method": {"name": "HSE06, without phonons or spin–orbit coupling", "program": "our DFT code", "known_error": "In our tests on 44 magnetic insulators of 3d metals, HSE06 missed the measured gap, mostly an edge of absorption, by 0.7 eV on average, and was usually too wide."}, "notes": ["The least direct gap is taken within one spin.", "HSE06's band edges were sought on its k-mesh, at points where the ground state's bands lie at or near their edges, and where its own levels pointed to a narrower gap. So a place that symmetry doesn't fix is usually taken from those bands, and is only rough.", "Real 4f levels can lie within the gap, and absorb light below it.", "Excitations within a partly filled d shell can absorb light far below this gap.", "Coordinates of k are in the reciprocal axes of the conventional cell.", "The remaining notes are on the crystal's structure and ground state.", "Tm is calculated as trivalent, with its 4f electrons held in the core, so their moment and levels are left out. Its PAW file is pslibrary's, regenerated with an added f projector that was set by agreement with VASP.", "Tm's empty 4f level may really lie below the conduction band, and narrow the gap.", "r²SCAN+U+rVV10 can choose the wrong magnetic order, or give one to a crystal that really has none."], "caution": "The crystal's structure or ground state is in some doubt; see the notes after the results.", "structure": {"cell": {"a": 6.327, "b": 10.944, "c": 6.195, "beta": 109.76}, "sites": [["Tm", "2a", 0, 0, 0], ["Cr", "2a", 0, 0.6674, 0], ["Cl", "4c", 0.2245, 0.8201, 0.2412], ["Cl", "4c", 0.2265, 0.6653, 0.7659], ["Cl", "4c", 0.2338, 0.5167, 0.2385]], "relaxed_in": "r²SCAN+U+rVV10 (U = 1 eV on Cr)", "starting_structure": "a calculated one from the Open Quantum Materials Database"}, "values": {"band_gap_eV": 4.03, "gap_type": "indirect", "valence_top_at": "near k = (0.52, 0, −0.53)", "conduction_bottom_at": "zone-boundary point k = (0, 1, 0.5)", "least_direct_gap_eV": 4.16, "least_direct_gap_at": "near k = (0.47, 0, −0.44)", "sizes_of_the_largest_moments_within_atomic_spheres_μB": {"Cr": 2.77}}, "ground_state": {"method": "r²SCAN+U+rVV10", "program": "our DFT code", "energy_above_hull_meV_per_atom": 15, "band_gap_eV": 2.8, "magnetic_order_without_4f_moments": "ferromagnetic", "kind_of_order_is_decided_in_this_method": false}, "notes_on_the_results": {"notes": ["Both edges belong to the majority spin.", "The remaining notes are on the crystal's structure and ground state.", "The magnetic order is undecided, since the lowest states are too close to rank with confidence.", "The gap depends on the order: in r²SCAN+U+rVV10 and on the same k-points, another state, with opposed spins and no net moment, has a gap that is 0.24 eV wider."]}, "run_times": {"this_property": ["Our DFT code, HSE06 single point with band energies (8 atoms, 36 k-points, bands at 6 k-points, spin-polarised): 2.6 min on 16 vCPUs (Intel Xeon)."]}}